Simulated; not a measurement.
{"formula": "HfAu9", "space_group": "C2/m", "property": "electric field gradients and quadrupole couplings", "method": {"name": "r²SCAN", "program": "dft", "known_error": "These runs use's own PAW data, which differ from the ground state's."}, "notes": ["The gradients are for atoms at rest. Vzz is the tensor's principal value of largest size. A coupling is the size of eQVzz/h, for the isotope's tabulated quadrupole moment Q (Stone, IAEA, INDC(NDS)-0833, 2021). A site's number counts its element's sites in the structure's order.", "Spin–orbit coupling is left out, which can move the gradients at and beside Hf and Au. In our tests it moved some heavy elements' by next to nothing, and Bi's in Bi₂Se₃ by over half."], "caution": "Some of these results are doubtful; see the notes after them.", "values": {"sites": {"Hf": {"Vzz_1e21_V_per_m2": 6.15, "asymmetry": 0.49, "isotope": "177Hf", "quadrupole_coupling_size_MHz": 501, "highest_NQR_line_MHz": 105}, "Au1": {"Vzz_1e21_V_per_m2": -2.14, "asymmetry": 0.35, "Vzz_axis": "at 49° to its shortest bond (to Au)", "isotope": "197Au", "quadrupole_coupling_size_MHz": 28.3, "highest_NQR_line_MHz": 14.5}, "Au2": {"Vzz_1e21_V_per_m2": 5.64, "asymmetry": 0.24, "Vzz_axis": "along c", "isotope": "197Au", "quadrupole_coupling_size_MHz": 74.6, "highest_NQR_line_MHz": 37.7}, "Au3": {"Vzz_1e21_V_per_m2": 2.24, "asymmetry": 0.03, "Vzz_axis": "at 52° to its shortest bond (to Au)", "isotope": "197Au", "quadrupole_coupling_size_MHz": 29.7, "highest_NQR_line_MHz": 14.8}, "Au4": {"Vzz_1e21_V_per_m2": -6.51, "asymmetry": 0.52, "Vzz_axis": "along c", "isotope": "197Au", "quadrupole_coupling_size_MHz": 86.2, "highest_NQR_line_MHz": 45.0}, "Au5": {"Vzz_1e21_V_per_m2": -4.66, "asymmetry": 0.89, "Vzz_axis": "at 47° to its shortest bond (to Au)", "isotope": "197Au", "quadrupole_coupling_size_MHz": 61.7, "highest_NQR_line_MHz": 34.7}}}, "structure": {"cell": {"a": 9.262, "b": 4.101, "c": 9.349, "beta": 91.54}, "sites": [["Hf", "2a", 0, 0, 0], ["Au", "2d", 0, 0.5, 0.5], ["Au", "4i", 0.0993, 0, 0.2978], ["Au", "4i", 0.2025, 0, 0.5991], ["Au", "4i", 0.2985, 0, 0.9032], ["Au", "4i", 0.4066, 0, 0.1987]], "relaxed_in": "r²SCAN", "starting_structure": "a calculated one from the Materials Project"}, "ground_state": {"method": "r²SCAN", "program": "dft", "energy_above_hull_meV_per_atom": 19, "magnetic_order": "none"}, "notes_on_the_results": {"notes": ["At Au1, a coarser mesh of k-points changes the gradient by 8%.", "By Löwdin's projections in the DFT code, Au2's d orbitals hold 9.73 electrons, and dxy + dx²−y² − (dxz + dyz)/2 − dz² is +0.04, with z along the axis of Vzz; Au4's d orbitals hold 9.64 electrons, and dxy + dx²−y² − (dxz + dyz)/2 − dz² is −0.05, with z along the axis of Vzz; Au5's d orbitals hold 9.68 electrons, and dxy + dx²−y² − (dxz + dyz)/2 − dz² is −0.04, with z along the axis of Vzz. These counts move charge from anions to cations, so they compare only between sites with like neighbours, and to about 0.03 electron. A positive imbalance makes Vzz more positive, but uneven p orbitals, which aren't counted, often outweigh it.", "The gradient at Au1, Au2, Au3, Au4 and Au5 is less sure than the known error says. Those of linear gold(I) were 11 to 38% too small, and those of square-planar gold(III) up to 1.9 mm/s off, most of all where the measured one is near zero.", "At Hf, a coarser mesh of k-points may change the gradient by up to a quarter, or by 0.04 × 10²¹ V/m² where it is small.", "Where the asymmetry is near 1, Vzz's sign and axis say little."]}, "run_times": {"this_property": ["r²SCAN single point with electric field gradients (10 atoms, 2,430 k-points): 2.1 min on 16 vCPUs (Intel Xeon).", "r²SCAN single point with electric field gradients on a coarser k-mesh as a check (10 atoms, 1,176 k-points): 67 s on 16 vCPUs (Intel Xeon).", "r²SCAN single point (10 atoms, 576 k-points): 23 s on 16 vCPUs (AMD EPYC).", "Together these used 58 vCPU-minutes."]}}